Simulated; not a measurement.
{"formula": "RbLi2NbS4", "space_group": "I-42m", "property": "electric field gradients and quadrupole couplings", "method": {"name": "r²SCAN+rVV10", "program": "dft", "known_error": "In our tests on 74 crystals, 83 quadrupole couplings of various elements lay typically 10% from the measured ones, and within 25% four times in five, though small ones can be far off."}, "notes": ["The gradients are for atoms at rest. Vzz is the tensor's principal value of largest size. A coupling is the size of eQVzz/h, for the isotope's tabulated quadrupole moment Q (Stone, IAEA, INDC(NDS)-0833, 2021).", "The remaining notes are on the crystal's structure and ground state.", "The gap in r²SCAN+rVV10 is typically 20 to 30% too narrow, by our tests."], "structure": {"cell": {"a": 6.74, "c": 8.549}, "sites": [["Rb", "2a", 0, 0, 0], ["Li", "4d", 0, 0.5, 0.25], ["Nb", "2b", 0, 0, 0.5], ["S", "8i", 0.1935, 0.1935, 0.3426]], "relaxed_in": "r²SCAN+rVV10", "starting_structure": "a calculated one from the Alexandria database"}, "values": {"sites": {"Rb": {"Vzz_1e21_V_per_m2": -0.116, "asymmetry": 0.0, "isotope": "87Rb", "quadrupole_coupling_size_MHz": 0.373, "highest_NQR_line_MHz": 0.187}, "Li": {"Vzz_1e21_V_per_m2": 0.154, "asymmetry": 0.0, "isotope": "7Li", "quadrupole_coupling_size_MHz": 0.149, "highest_NQR_line_MHz": 0.074}, "Nb": {"Vzz_1e21_V_per_m2": -3.81, "asymmetry": 0.0, "Vzz_axis": "along c", "isotope": "93Nb", "quadrupole_coupling_size_MHz": 29.5, "highest_NQR_line_MHz": 4.92}, "S": {"Vzz_1e21_V_per_m2": -1.41, "asymmetry": 0.14, "isotope": "33S", "quadrupole_coupling_size_MHz": 2.36, "highest_NQR_line_MHz": 1.18}}}, "ground_state": {"method": "r²SCAN+rVV10", "program": "dft", "energy_above_hull_meV_per_atom": 48, "magnetic_order": "none"}, "notes_on_the_results": {"notes": ["By Löwdin's projections, Nb's d orbitals hold 3.78 electrons, and dxy + dx²−y² − (dxz + dyz)/2 − dz² is −0.08, with z along the axis of Vzz. These counts move charge from anions to cations, so they compare only between sites with like neighbours, and to about 0.03 electron. A positive imbalance makes Vzz more positive, but uneven p orbitals, which aren't counted, often outweigh it."]}, "run_times": {"this_property": ["r²SCAN+rVV10 single point with electric field gradients (8 atoms, 192 k-points): 25 s on 4 vCPUs (Intel Xeon).", "r²SCAN+rVV10 single point (8 atoms, 192 k-points): 24 s on 4 vCPUs (Intel Xeon).", "Together these used 3.3 vCPU-minutes."]}}